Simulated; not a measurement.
{"defect": "a dangling bond on Si, backed by two O and one Ge", "place": "1.1 Å into the amorphous SiO₂ from interface 2, Ge(001) under SiO₂", "stack": "SiO₂ on Ge(001)", "series": ["the dangling bonds of one stack, in a stack of SiO₂ on Ge(001)"], "model": "The clean cell has 201 atoms and is 11.4 × 11.4 Å in the plane. It repeats 17 Å of Ge and 12 Å of amorphous SiO₂, with no vacuum. In the plane the Ge has r²SCAN's lattice constant (a = 5.677 Å). The film is one small, fully bonded network of about 2.2 g/cm³, which stands in for the glass. The channel's atoms with one, two and three bonds to O number 2, 5 and 0 at interface 1, and 2, 6 and 0 at interface 2. The cell is one of 48 networks that were annealed by switching bonds under a model of springs, with four H atoms on chosen sorts of site. The learned potential PET-MAD relaxed the lowest, and r²SCAN chose among eight for a low energy, a clean gap, a small field in the channel and a usual density. The cell was aged until 47 anneals and pushes with PET-MAD proposed nothing that r²SCAN put 0.01 eV lower. r²SCAN then relaxed its atoms and its period. A real interface has many local structures, and this is only one.", "method": "Plane-wave PAW DFT in our DFT code, with waves that fade out about a cutoff of 510 eV and end at 561, the one k-point (¼, ¼, ¼) and 0.01 eV of Gaussian smearing. The meta-GGA r²SCAN and the screened hybrid HSE06 each relaxed all the atoms, at a fixed lattice. The learned potential PET-MAD, which knows no charge, relaxed 12 starts near this site and proposed 6 forms. Rough neutral single points, and then the relaxed states' orbitals, suggested which charges could be stable with the Fermi level between about -1.6 and 2.5 eV on HSE06's scale below. No charge past ±4 was tried, nor past ±2 in a cell that differs from the clean one only by an O atom or an added H. r²SCAN relaxed the likeliest forms, and some that were built by rule, with the charge +1, 0 or −1. HSE06 relaxed the lowest of them and further starts, with the charge +1, 0 or −1. Each charge's lowest state was then solved again, in every functional, with a free spin and a search for lower electronic states. A charge counts only if it stays at the defect. Its periodic images are removed by this study's own solution of Komsa and Pasquarello's model, with a Gaussian charge and a fitted dipole between layers of calculated permittivity, lined up at the far atoms. As a check, HSE06 relaxed each state again in a cell of twice the area, without that search. A layer's band edges are calculated apart, in the same functional on a k-mesh, and lined up by the potential at its inner atoms. They are the bulk material's, and lack a thin layer's confinement, though a monolayer's are those of the lone sheet. A crystal's have r²SCAN's shift from spin–orbit coupling, which nothing else has, and a glass's lie in the tails of its bands. No energy has vibrations or temperature.", "known_errors": "Against 10 measured levels of dangling bonds at Si and SiC under SiO₂, HSE06 was 0.58 eV off on average (28% of the gap). That failed our check, as it did no better between like cases than predicting no change. On Si its +1/0 levels were on average 0.31 eV too low (28%), and its 0/−1 levels 0.13 eV too high (12%). On SiC those of a C adatom over a second-layer C, which may not be the measured centre, were 2.01 eV too high (62%). Against 46 measured levels of main-group defects in bulk crystals, placed in the middle of such stacks' channels, HSE06 gave a value for 43, and was 0.13 eV off on average (7% of the gap). That missed our marks, but beat predicting no change between like cases. Against 24 measured levels of transition metals placed likewise, HSE06 was 0.18 eV off on average (13% of the gap). That passed our check. Against 9 measured levels in insulators, which are less surely assigned, HSE06 gave a value for 7, and was 0.54 eV off on average (8% of the insulator's calculated gap), mostly too low. That missed our marks, but beat predicting no change between like cases. Against 36 measured valence offsets at insulators, HSE06 was 0.73 eV off on average (36% of their size), mostly too low. That missed our marks, but beat predicting no change between like cases. HSE06's isotropic hyperfine couplings were a median of 22% from 9 measured ones. That missed our marks, but beat predicting no change between like cases. A 4×4 k-mesh moved r²SCAN's formation energies of seven defects by up to 0.03 eV (about 1%) in a stack on Si that is 12 Å wide, and a Si vacancy's by 0.18 eV (about 5%) in one of 11 Å. The search for forms had one round unless the method says two, and it can miss a lower one, above all in a glass. After one round, a harder search put some charge over 0.1 eV lower in r²SCAN in 18 of 70 random defects, by 0.55 eV on average (19% of those formation energies) and up to 1.3. After two, a third round did so in 8 of 50 others, by 0.47 eV on average (23% of those formation energies) and up to 1.0. A state with fewer than two unpaired electrons had our DFT code's light search for lower electronic states, and its standard one lowered none of 180 such states. In 139 defects, VASP's r²SCAN levels on the same structures differed by 0.02 eV on average (0.8% of the first layer's HSE06 gap).", "notes": ["In r²SCAN charge 0 lies 0.57 eV lower, by its relaxation alone, once the defect has moved to a site nearby, which isn't counted here.", "It was made by taking an H atom off, so its formation energy counts from the passivated site.", "The defect may have further levels in its own layer's wider gap, since a charge whose orbital lies in the bands of Ge can't be kept on it here.", "At a level outside the gap of Ge, one of the two charges would in time give its carrier to those bands. It stays at the defect here, since this thin cell's gap is wider or its own atoms hold it."], "conventions": "Edges, levels and orbitals count from each functional's own valence edge of Ge, where that layer comes nearest to the defect. A formation energy has the Fermi level there, and exchanges atoms with H₂ molecules. Atoms keep their numbers in the clean stack. The near atoms' places count from the defect's centre, with z across the layers. Each is at its periodic image nearest that, so a bond may cross the cell's edge. An IAO charge is an atom's charge in our DFT code's intrinsic atomic orbitals. A distortion includes any shift of whole layers against each other, which so small a cell can exaggerate.", "the_site_in_the_clean_stack_in_HSE06": {"atoms": [{"atom": "H101", "bonds_angstrom": ["Si 1.477"], "iao_charge": -0.14}, {"atom": "Si100", "bonds_angstrom": ["H 1.477", "O 1.601", "O 1.628", "Ge 2.375"], "bond_angles_degrees": [92.8, 109.6, 110.4, 112.4, 113.2, 117.7], "iao_charge": 1.19}]}, "band_edges_eV": {"HSE06": {"Ge": {"valence": 0.0, "conduction": 0.67}, "amorphous SiO₂": {"valence": -3.73, "conduction": 3.74}}, "HISS": {"Ge": {"valence": 0.0, "conduction": 0.93}, "amorphous SiO₂": {"valence": -4.24, "conduction": 4.3}}, "TASK": {"Ge": {"valence": 0.0, "conduction": 0.73}, "amorphous SiO₂": {"valence": -3.37, "conduction": 5.12}}, "r²SCAN": {"Ge": {"valence": 0.0, "conduction": 0.26}, "amorphous SiO₂": {"valence": -3.05, "conduction": 3.31}}, "G₀W₀ from HSE06, in the bulk crystal, on HSE06's scale, with no like correction to the defect's levels": {"known_error": "G₀W₀'s edges aren't shown to be better than the hybrids'.", "Ge": {"valence": -0.51, "conduction": 0.27}}}, "lowest held charges as the Fermi level rises through the gap of Ge": {"HSE06": ["+1"], "HISS": ["+1"], "TASK": ["+1"], "r²SCAN": ["+1"]}, "charge_transition_levels": [{"charges": "+1/0", "eV": {"HSE06": 1.22, "HISS": 1.34, "TASK": 0.78, "r²SCAN": 1.0}, "against Ge": {"over the conduction edge": ["HSE06", "HISS", "TASK", "r²SCAN"]}, "in_HSE06": {"both_charges_can_be_the_lowest": false, "mass_weighted_distortion_angstrom_root_u": 12.0, "note": "The two charges differ in their bonds, so the distortion and any relaxation energy include that rebonding, which may have a barrier.", "from the edges of Ge, eV": {"over_valence": 1.22, "under_conduction": -0.55}, "from the edges of amorphous SiO₂, eV": {"over_valence": 4.95, "under_conduction": 2.52}, "eV in a cell of twice the area": 1.21}}, {"charges": "+1/−1", "eV": {"HSE06": 1.07, "HISS": 1.33, "TASK": 0.87, "r²SCAN": 0.82}, "against Ge": {"over the conduction edge": ["HSE06", "HISS", "TASK", "r²SCAN"]}, "in_HSE06": {"both_charges_can_be_the_lowest": true, "mass_weighted_distortion_angstrom_root_u": 14.8, "note": "The two charges differ in their bonds, so the distortion and any relaxation energy include that rebonding, which may have a barrier.", "from the edges of Ge, eV": {"over_valence": 1.07, "under_conduction": -0.41}, "from the edges of amorphous SiO₂, eV": {"over_valence": 4.8, "under_conduction": 2.67}, "eV in a cell of twice the area": 1.1}}, {"charges": "0/−1", "eV": {"HSE06": 0.93, "HISS": 1.31, "TASK": 0.96, "r²SCAN": 0.65}, "against Ge": {"over the conduction edge": ["HSE06", "HISS", "TASK", "r²SCAN"]}, "in_HSE06": {"both_charges_can_be_the_lowest": false, "mass_weighted_distortion_angstrom_root_u": 4.0, "from the edges of Ge, eV": {"over_valence": 0.93, "under_conduction": -0.26}, "from the edges of amorphous SiO₂, eV": {"over_valence": 4.66, "under_conduction": 2.81}, "at the fixed atoms of charge −1": {"vertical_level_eV": 0.46, "relaxation_energy_eV": 0.47}, "eV in a cell of twice the area": 0.98}}], "U = E(q+1) + E(q−1) − 2E(q), in eV, by q": {"0": {"HSE06": -0.29, "HISS": -0.03, "TASK": 0.19, "r²SCAN": -0.35}}, "charge_states": [{"charge": "+1", "formation_energy_eV": {"HSE06": 0.28, "HISS": 0.26, "r²SCAN": 0.44}, "in_HSE06": {"net_spin_moment_mu_B": 0, "atoms": [{"atom": "Si100", "bonds_angstrom": {"O140": 1.586, "O150": 1.588, "O184": 1.746, "Ge8": 2.431}, "bond_angles_degrees": [99.1, 106.1, 107.6, 111.7, 112.1, 120.2], "iao_charge": 1.46, "iao_charge_in_the_clean_stack": 1.19}], "new_bonds_angstrom": {"Si100–O184": 1.75}, "largest_move_of_a_host_atom_angstrom": {"within 5 Å": 1.55, "beyond": 0.2}, "included_correction_for_periodic_images_eV": 0.04, "near_atoms_angstrom": {"Si100": [-1.18, 0.8, 0.66], "O150": [-1.31, -0.77, 0.89], "O140": [-1.34, 1.18, -0.88], "Ge8": [0.94, 1.18, 1.78], "Si113": [-1.62, 0.8, -2.43], "O192": [-1.18, -0.71, -2.71], "O145": [1.94, 2.32, 0.85], "O184": [-2.4, 1.7, 1.51], "Ge7": [-1.89, -2.08, 1.93], "O183": [-0.51, -3.66, -0.51], "O198": [-0.67, 1.79, -3.27], "Ge11": [2.41, -0.39, 3.19], "O165": [-2.77, -2.96, 0.66], "O133": [2.05, -1.95, -3.04], "Si116": [-2.14, -3.62, -0.68], "Ge14": [-0.16, 2.4, 3.57], "O164": [-3.2, 0.92, -2.76]}}, "change of HSE06's formation energy in a cell of twice the area, eV": 0.01}, {"charge": "0", "formation_energy_eV": {"HSE06": 1.5, "HISS": 1.61, "r²SCAN": 1.44}, "in_HSE06": {"net_spin_moment_mu_B": 1, "atoms": [{"atom": "Si100", "bonds_angstrom": {"O150": 1.607, "O140": 1.634, "Ge8": 2.405}, "bond_angles_degrees": [91.4, 111.6, 119.0], "iao_charge": 1.03, "iao_charge_in_the_clean_stack": 1.19}], "largest_move_of_a_host_atom_angstrom": {"within 5 Å": 0.05, "beyond": 0.03}, "hirshfeld_spins": {"Si100": 0.53, "Ge8": 0.11}, "hyperfine_couplings_MHz": [{"atom": "Si100", "isotope": "Si-29", "isotropic": -724.0, "principal_values": [-828.9, -675.0, -668.2]}, {"atom": "Ge8", "isotope": "Ge-73", "isotropic": -155.2, "principal_values": [-166.2, -150.9, -148.5]}, {"atom": "O150", "isotope": "O-17", "isotropic": -27.1, "principal_values": [-45.7, -18.6, -17.0]}, {"atom": "O140", "isotope": "O-17", "isotropic": -17.1, "principal_values": [-41.2, -5.7, -4.4]}], "localised_orbitals": [{"eV": -0.29, "spin": "up", "filling": 1.0, "share_on_the_near_atoms": 0.68, "largest_shares": {"Si100": 0.32, "Ge8": 0.12, "Ge14": 0.07, "O150": 0.06}}], "included_correction_for_periodic_images_eV": 0.0, "near_atoms_angstrom": {"Si100": [0.0, 0.0, 0.0], "O150": [-0.61, -1.05, 1.05], "O140": [-1.17, 0.76, -0.85], "Ge8": [1.12, 1.19, 1.76], "Si113": [-1.57, 0.73, -2.42], "O192": [-1.12, -0.7, -2.99], "Ge7": [-1.79, -2.04, 1.91], "O145": [2.09, 2.5, 1.01], "O183": [-0.49, -3.59, -0.6], "O198": [-0.69, 1.86, -3.17], "O165": [-2.71, -2.75, 0.56], "Ge11": [2.45, -0.34, 3.28], "O184": [-3.09, 2.3, 1.49], "Ge14": [-0.29, 2.36, 3.39], "O133": [2.03, -1.96, -3.07], "Si116": [-2.12, -3.52, -0.75], "O164": [-3.17, 0.88, -2.65]}}, "change of HSE06's formation energy in a cell of twice the area, eV": 0.01}, {"charge": "−1", "formation_energy_eV": {"HSE06": 2.43, "HISS": 2.92, "r²SCAN": 2.09}, "in_HSE06": {"net_spin_moment_mu_B": 0, "atoms": [{"atom": "Si100", "bonds_angstrom": {"O150": 1.662, "O140": 1.69, "Ge8": 2.514}, "bond_angles_degrees": [82.6, 103.2, 105.5], "iao_charge": 0.76, "iao_charge_in_the_clean_stack": 1.19}], "largest_move_of_a_host_atom_angstrom": {"within 5 Å": 0.44, "beyond": 0.14}, "localised_orbitals": [{"eV": 0.49, "spin": "both", "filling": 1.0, "share_on_the_near_atoms": 0.69, "largest_shares": {"Si100": 0.35, "Ge8": 0.13, "Ge14": 0.07, "O150": 0.06}}], "included_correction_for_periodic_images_eV": 0.04, "near_atoms_angstrom": {"Si100": [0.17, -0.27, -0.25], "O140": [-1.17, 0.55, -0.88], "O150": [-0.47, -1.11, 1.03], "Ge8": [1.07, 1.2, 1.58], "Si113": [-1.58, 0.68, -2.43], "Ge7": [-1.72, -1.98, 1.88], "O192": [-1.16, -0.69, -3.18], "O145": [2.1, 2.57, 0.98], "O183": [-0.49, -3.58, -0.63], "O198": [-0.71, 1.86, -3.12], "O165": [-2.68, -2.7, 0.55], "Ge11": [2.4, -0.29, 3.24], "Ge14": [-0.26, 2.34, 3.36], "Si116": [-2.11, -3.49, -0.76], "O184": [-3.13, 2.36, 1.52], "O133": [2.04, -2.0, -3.09], "O164": [-3.18, 0.86, -2.63]}}, "change of HSE06's formation energy in a cell of twice the area, eV": 0.06}], "agreement_of_the_functionals": {"formation_energies_of_one_sign": "3 of 3"}, "run_times": ["r²SCAN relaxation in our DFT code, 6 runs (200 to 201 atoms): 65 to 1,489 s each on 16 vCPUs (AMD EPYC, AMD EPYC 9755, AMD EPYC 9R45, Intel Xeon 6975P-C).", "search of the defect's forms with the learned potential PET-MAD (200 atoms): 238 s on 16 vCPUs (AMD EPYC).", "r²SCAN single point with a search for lower states in our DFT code, 4 runs (200 to 201 atoms): 143 to 896 s each on 16 vCPUs (AMD EPYC, AMD EPYC 9755, Intel Xeon).", "r²SCAN rough single points on the proposed forms in our DFT code, 2 runs (200 atoms): 180 to 192 s each on 16 vCPUs (Intel Xeon).", "HSE06 relaxation in our DFT code, 3 runs (200 to 201 atoms): 404 to 1,125 s each on 16 vCPUs (AMD EPYC, Intel Xeon, Intel Xeon 6975P-C).", "HSE06 single point with a search for lower states in our DFT code (201 atoms): 45 s on one H200.", "HSE06 relaxation in our DFT code (200 atoms): 676 s on 32 vCPUs (Intel Xeon).", "HSE06 single point with a search for lower states in our DFT code, 3 runs (200 atoms): 40 to 55 s each on one H100.", "HISS single point with a search for lower states in our DFT code, 3 runs (200 atoms): 54 to 61 s each on one H100.", "HISS single point with a search for lower states in our DFT code (201 atoms): 64 s on one H200.", "TASK single point with a search for lower states in our DFT code, 2 runs (200 atoms): 15 to 17 s each on one H100.", "TASK single point with a search for lower states in our DFT code, 2 runs (200 to 201 atoms): 155 to 654 s each on 16 vCPUs (AMD EPYC, Intel Xeon).", "HSE06 single point with a search for lower states in our DFT code, 2 runs (200 atoms): 1,138 to 1,159 s each on 32 vCPUs (AMD EPYC).", "HSE06 relaxation in our DFT code, 4 runs (401 to 402 atoms): 729 to 3,178 s each on 60 vCPUs (AMD EPYC, Intel Xeon)."]}